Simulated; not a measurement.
{"material": "amorphous Ga₂Hf₂O₇ on GaAs", "family": "amorphous insulators on silicon, germanium and other cubic channels", "design": {"channel": "GaAs", "host": "Ga", "guest": "Hf", "share": 0.5, "nitrogen": 0}, "what": "band alignment of amorphous Ga₂Hf₂O₇ and GaAs(001), as the mean of 10 stacks", "method": "A stack is periodic, with two abrupt interfaces on GaAs(001), and has no native oxide, interlayer, hydrogen or fixed charge. Both of the channel's faces end in Ga. The insulator has just enough extra anions to take the electrons of the faces' cut bonds. The insulator was melted and quenched between the faces by the learned potential PET-MAD, with every mass set to 25 u, under restraints that keep the channel whole, its back bonds free of anions, the anions apart and the film unpolarised. Then r²SCAN relaxed it for up to about eight steps at one k-point, with the channel's inner planes held, and lined up the two sides by the potentials at their atoms. The insulator's edges are medians over 6 cells of the glass alone, which PET-MAD quenched and r²SCAN relaxed. They are from PBE0 with 1/ε∞ of exact exchange, in one snapshot of PET-MAD's zero-point and 300 K vibrations. The channel's edges are HSE06's at r²SCAN's lattice, with the valence edge raised as spin–orbit coupling raises r²SCAN's. The code is our DFT code, but for the channel's lattice and spin–orbit shift and the glass's ε∞, which are VASP's. The optical permittivity is from r²SCAN in VASP.", "check_against_measurements": {"summary": "This method failed its check, against internal photoemission from one group on 12 channels and photoemission from seven groups on silicon. Between channels, a change in the insulator's conduction edge over the channel's valence edge was 0.68 eV off (root mean square), where 0.5 was allowed and predicting no change gives 0.70. A change of insulator was 0.69 eV off for electrons, against 0.64, and 0.87 for holes, against 0.92. Without silica, both were about twice as far off as predicting no change. Against internal photoemission, the conduction edges of insulators other than silica lay 0.5 eV too low on silicon, on average, and 0.5 eV too high on germanium. Barriers for holes were 0.7 eV too high on average, and Al₂O₃'s and HfO₂'s on silicon 0.9 to 2.3 eV too high. Nine of the alloy channels weren't compared, SiGe among them. The channel's gap, which the barrier for electrons subtracts, is unchecked, as are the density, the permittivity and the bonds.", "properties": {}}, "caveats": ["The potential feels no long-range field, and it sets where the ions near the interface end up, and so the interface's dipole. Melting eight pairs again in r²SCAN moved their mean barriers by up to 0.7 eV, and the standard errors leave that out.", "A stack has a gap if r²SCAN gives it over 0.3 eV at its one k-point. The others are averaged in, and the mean is unsound if they are the majority.", "By our own rule, a cell is partly crystallised if its cations' strongest Bragg peak is over half a perfect crystal's. Glassy ones have 0.15 to 0.4 of it, and some lie between.", "The hybrid's gaps of these glasses can miss those of real films by about 2 eV either way. Silica's is 9.9 eV against a measured 8.9 (Afanas'ev and Stesmans, 2000)."], "percent_of_stacks_with_a_gap": 100.0, "channel_gap_ev": 1.231, "values": {"electron_barrier_ev": 1.384, "hole_barrier_ev": 2.981, "insulator_gap_ev": 5.597, "density_g_cm3": 7.171, "optical_permittivity": 3.766}, "standard_errors_of_sampling": {"electron_barrier_ev": 0.076, "hole_barrier_ev": 0.052, "insulator_gap_ev": 0.079, "density_g_cm3": 0.077, "optical_permittivity": 0.031}, "standard_deviation_between_stacks_ev": 0.125, "with_the_glass_edges_from": {"r2scan": {"electron_barrier_ev": 0.698, "hole_barrier_ev": 1.915}, "hse06": {"electron_barrier_ev": 1.059, "hole_barrier_ev": 2.654}, "dielectric_dependent_pbe0_at_rest": {"electron_barrier_ev": 1.46, "hole_barrier_ev": 3.163}}, "partly_crystallised_but_counted_with_the_rest": {"stacks": "0 of 10", "cells_of_the_glass": "0 of 6"}, "definitions": "The barrier for holes is the channel's valence edge less the insulator's, and that for electrons is the insulator's conduction edge less the channel's. By our own rule, the glass's valence edge passes over one filled level for every 20 anions, which in oxides usually puts it 0.2 to 0.7 eV under the highest, and with nitrogen can put it further. Its conduction edge passes over up to as many empty levels that are spread over fewer than ten atoms.", "run_times": ["r²SCAN and HSE06 on the channel's crystal in our DFT code (8 atoms): 46 s on 16 vCPUs (Intel Xeon).", "melt, quench and vibrations of the glass with PET-MAD, 6 runs (110 atoms): 1,076 to 1,685 s each on 4 vCPUs (Intel Xeon).", "r²SCAN relaxation of the glass in our DFT code, 6 runs (110 atoms): 216 to 539 s each on 16 vCPUs (AMD EPYC).", "levels of the glass in our DFT code, once with HSE06 and twice with dielectric-dependent PBE0, 6 runs (110 atoms): 463 to 854 s each on 16 vCPUs (AMD EPYC, Intel Xeon).", "melt and quench of the insulator on the channel with PET-MAD, 10 runs (243 atoms): 553 to 1,423 s each on 16 vCPUs (AMD EPYC, Intel Xeon).", "r²SCAN relaxation of the stack in our DFT code, 10 runs (243 atoms): 373 to 686 s each on 16 vCPUs (AMD EPYC, Intel Xeon)."]}